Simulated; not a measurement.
{"formula": "Cs2Li2GeO4", "space_group": "P-1", "property": "electronic permittivity and Born charges", "method": {"name": "HSE06 perturbation theory, with the ions held, on the structure from r²SCAN", "program": "dft", "known_error": "In our tests of HSE06 on 19 crystals without moments, the electronic permittivity was typically 2% from the measured one, and at worst 35% too low."}, "notes": ["The indices and the reflectance, at normal incidence, hold well below the gap and above the vibrations, and the polarisability is by Clausius and Mossotti's relation. A single permittivity is a mean over directions, and the single index and the reflectance follow from the mean electronic permittivity. The principal indices are listed lowest first, and the birefringence is their spread.", "Tensors have x along a and y in the plane of a and b, and a Born tensor is that of the atom at its site's listed position, with a row for each direction of the field. An element's sites are numbered in the structure's order.", "The structure's stability wasn't tested in HSE06.", "The remaining notes are on the crystal's structure and ground state.", "The gap in r²SCAN is typically 20 to 30% too narrow, by our tests."], "structure": {"cell": {"a": 5.678, "b": 5.825, "c": 9.434, "alpha": 84.25, "beta": 76.22, "gamma": 86.99}, "sites": [["Cs", "2i", 0.0174, 0.1487, 0.2875], ["Cs", "2i", 0.2859, 0.7306, 0.016], ["Li", "2i", 0.1946, 0.5866, 0.4215], ["Li", "2i", 0.4322, 0.1835, 0.4397], ["Ge", "2i", 0.3615, 0.3182, 0.7054], ["O", "2i", 0.1426, 0.3599, 0.5958], ["O", "2i", 0.2353, 0.2006, 0.8826], ["O", "2i", 0.4063, 0.8608, 0.3988], ["O", "2i", 0.4811, 0.4291, 0.2902]], "relaxed_in": "r²SCAN", "starting_structure": "a measured one from the Crystallography Open Database"}, "values": {"electronic_permittivity": 2.89, "refractive_index": 1.7, "principal_refractive_indices": [1.683, 1.704, 1.709], "birefringence": 0.026, "reflectance_below_the_gap": 0.067, "electronic_polarisability_Å3_per_formula_unit": 13.9, "electronic_permittivity_tensor": [[2.92, -0.01, 0.01], [-0.01, 2.87, 0.03], [0.01, 0.03, 2.87]], "born_charges_e": [{"site": "Cs1", "mean": 1.38, "tensor": [[1.45, 0.03, 0.03], [0.01, 1.52, 0.02], [0.01, 0.04, 1.17]]}, {"site": "Cs2", "mean": 1.33, "tensor": [[1.39, -0.11, -0.01], [-0.12, 1.27, 0], [-0.03, -0.06, 1.31]]}, {"site": "Li1", "mean": 1.02, "tensor": [[1.19, -0.05, -0.03], [0, 0.89, -0.08], [-0.03, -0.1, 0.98]]}, {"site": "Li2", "mean": 1.01, "tensor": [[0.85, 0, -0.01], [0.02, 1.1, -0.02], [0.04, 0.08, 1.07]]}, {"site": "Ge", "mean": 2.81, "tensor": [[2.79, 0.07, -0.07], [0.13, 2.69, -0.02], [0.01, 0.04, 2.96]]}, {"site": "O1", "mean": -1.92, "tensor": [[-2.22, 0.12, -0.4], [0.12, -1.68, 0.12], [-0.37, 0.07, -1.86]]}, {"site": "O2", "mean": -1.9, "tensor": [[-1.79, -0.11, 0.16], [-0.1, -1.72, 0.24], [0.14, 0.29, -2.19]]}, {"site": "O3", "mean": -1.87, "tensor": [[-1.88, 0.36, 0.28], [0.35, -1.97, -0.29], [0.21, -0.33, -1.76]]}, {"site": "O4", "mean": -1.87, "tensor": [[-1.8, -0.3, 0.06], [-0.41, -2.1, 0.04], [0.01, -0.03, -1.69]]}]}, "ground_state": {"method": "r²SCAN", "program": "dft", "energy_above_hull_meV_per_atom": 0, "magnetic_order": "none"}, "run_times": {"this_property": ["HSE06 single point (18 atoms, 12 k-points): 14 s on 16 vCPUs (AMD EPYC).", "HSE06 DFPT permittivity and Born charges with their ground state (18 atoms, 12 k-points, further k-points of its own for the field's response): 78 s on 16 vCPUs (AMD EPYC).", "Together these used 25 vCPU-minutes."]}}